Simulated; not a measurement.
{"series": "Ions by the loss of CO from IrH(CO)ₙ, in the gas", "what_changes": "the number of CO ligands, n", "about": "These values are gathered from the members' own records, and the series may have further members that aren't given here. A pair of members is compared in the methods that have both. The methods disagree on it if two put it in opposite orders, each by more than any stated margin, and it's otherwise too close to tell if one is within that margin. Signs are counted likewise. A percentage is null where the mean size is within the margin. Agreement between methods doesn't show that they're right.", "quantities": [{"quantity": "the threshold at 0 K of dissociative ionisation, in eV", "methods_and_checks": ["A threshold is the least energy that an electron has to bring for the parts at rest, with no barrier or resonance calculated, and a negative one means that the step gives out energy. Single points in PySCF, in a triple-zeta basis with diffuse functions (quadruple zeta for CCSD(T)), on ωB97X-D3(BJ) structures, with a shared spin–orbit shift and, unless the value is vertical, zero-point energy. A member may never have been made. Each ion has the lowest form that any start reached. Other isomers weren't searched for, and may lie lower. The check that follows covers only the members that are marked as within it. On 16 measured thresholds of dissociative ionisation (of halomethanes, three hydrides and three carbonyls), ωB97M-V is off by a mean of 0.25 eV (2.1%), which passes the limit of 3% that was set beforehand, as do its trends."], "members": [{"member": "e⁻ + IrH(CO) → IrH⁺ + CO + 2 e⁻", "note": "CCSD(T) is unsure, since its triples move it by 0.66 eV for this value. The spin–orbit shift, which is only rough for a transition metal's ions, is 0.36 eV for this value.", "ωB97M-V": 10.9, "PBE0-D3(BJ)": 11.36, "r²SCAN-D4": 11.64, "B2GP-PLYP-D3(BJ)": 11.5, "CCSD(T)": 11.19}, {"member": "e⁻ + IrH(CO)2 → IrH(CO)⁺ + CO + 2 e⁻", "ωB97M-V": 10.07, "PBE0-D3(BJ)": 10.52, "r²SCAN-D4": 10.75, "B2GP-PLYP-D3(BJ)": 10.61, "CCSD(T)": 10.35}, {"member": "e⁻ + IrH(CO)3 → IrH(CO)2⁺ + CO + 2 e⁻", "ωB97M-V": 9.86, "PBE0-D3(BJ)": 10.3, "r²SCAN-D4": 10.51, "B2GP-PLYP-D3(BJ)": 10.38, "CCSD(T)": 10.07}, {"member": "e⁻ + IrH(CO)4 → IrH(CO)3⁺ + CO + 2 e⁻", "note": "ωB97M-V lies 0.48 eV outside the other functionals' range for this value, so the main value is unsure. In smaller compounds of transition metals where it did so, CCSD(T) usually lay towards the others.", "ωB97M-V": 9.46, "PBE0-D3(BJ)": 9.94, "r²SCAN-D4": 10.19, "B2GP-PLYP-D3(BJ)": 10.01}], "agreement": {"margin": 0.05, "all methods": {"on_each_member's_sign": {"agree": 4, "disagree": 0}, "on_each_pair's_order": {"agree": 6, "disagree": 0}}, "PBE0-D3(BJ) against ωB97M-V": {"on_each_member's_sign": {"agree": 4, "disagree": 0}, "on_each_pair's_order": {"agree": 6, "disagree": 0}, "mean_difference": 0.457, "mean_absolute_difference_as_percent_of_the_mean_size": 4.5, "mean_absolute_difference_in_changes_between_members_as_percent_of_their_mean_size": 2.9}, "r²SCAN-D4 against ωB97M-V": {"on_each_member's_sign": {"agree": 4, "disagree": 0}, "on_each_pair's_order": {"agree": 6, "disagree": 0}, "mean_difference": 0.7, "mean_absolute_difference_as_percent_of_the_mean_size": 6.9, "mean_absolute_difference_in_changes_between_members_as_percent_of_their_mean_size": 7.1}, "B2GP-PLYP-D3(BJ) against ωB97M-V": {"on_each_member's_sign": {"agree": 4, "disagree": 0}, "on_each_pair's_order": {"agree": 6, "disagree": 0}, "mean_difference": 0.552, "mean_absolute_difference_as_percent_of_the_mean_size": 5.5, "mean_absolute_difference_in_changes_between_members_as_percent_of_their_mean_size": 5.5}, "CCSD(T) against ωB97M-V": {"on_each_member's_sign": {"agree": 3, "disagree": 0}, "on_each_pair's_order": {"agree": 3, "disagree": 0}, "mean_difference": 0.26, "mean_absolute_difference_as_percent_of_the_mean_size": 2.5, "mean_absolute_difference_in_changes_between_members_as_percent_of_their_mean_size": 7.7}}}, {"quantity": "the threshold at 0 K of dissociative attachment, with the electron on what remains, in eV", "methods_and_checks": ["A threshold is the least energy that an electron has to bring for the parts at rest, with no barrier or resonance calculated, and a negative one means that the step gives out energy. Single points in PySCF, in a triple-zeta basis with diffuse functions (quadruple zeta for CCSD(T)), on ωB97X-D3(BJ) structures, with a shared spin–orbit shift and, unless the value is vertical, zero-point energy. A member may never have been made. Each ion has the lowest form that any start reached. Other isomers weren't searched for, and may lie lower. Thresholds of attachment aren't checked against measurements."], "members": [{"member": "e⁻ + IrH(CO) → IrH⁻ + CO", "note": "In the reference determinant of B2GP-PLYP-D3(BJ), IrH⁻ is a mixture of spins (⟨S²⟩ is 1.06, against 0.75 for a pure doublet), which makes B2GP-PLYP-D3(BJ) less sure.", "ωB97M-V": 0.95, "PBE0-D3(BJ)": 1.36, "r²SCAN-D4": 1.51, "B2GP-PLYP-D3(BJ)": 1.5, "CCSD(T)": 1.03}, {"member": "e⁻ + IrH(CO)2 → IrH(CO)⁻ + CO", "note": "The spin–orbit shift, which is only rough for a transition metal's ions, is 0.32 eV for this value.", "ωB97M-V": -0.1, "PBE0-D3(BJ)": 0.26, "r²SCAN-D4": 0.36, "B2GP-PLYP-D3(BJ)": 0.1, "CCSD(T)": -0.06}, {"member": "e⁻ + IrH(CO)3 → IrH(CO)2⁻ + CO", "ωB97M-V": 0.35, "PBE0-D3(BJ)": 0.41, "r²SCAN-D4": 0.32, "B2GP-PLYP-D3(BJ)": 0.28, "CCSD(T)": 0.19}, {"member": "e⁻ + IrH(CO)4 → IrH(CO)3⁻ + CO", "ωB97M-V": -0.19, "PBE0-D3(BJ)": -0.17, "r²SCAN-D4": -0.21, "B2GP-PLYP-D3(BJ)": -0.12}], "agreement": {"margin": 0.05, "all methods": {"on_each_member's_sign": {"agree": 3, "disagree": 1}, "on_each_pair's_order": {"agree": 5, "disagree": 0, "too_close_to_tell": 1}}, "PBE0-D3(BJ) against ωB97M-V": {"on_each_member's_sign": {"agree": 3, "disagree": 1}, "on_each_pair's_order": {"agree": 6, "disagree": 0}, "mean_difference": 0.213, "mean_absolute_difference_as_percent_of_the_mean_size": 53.5, "mean_absolute_difference_in_changes_between_members_as_percent_of_their_mean_size": 38.0}, "r²SCAN-D4 against ωB97M-V": {"on_each_member's_sign": {"agree": 3, "disagree": 1}, "on_each_pair's_order": {"agree": 5, "disagree": 0, "too_close_to_tell": 1}, "mean_difference": 0.243, "mean_absolute_difference_as_percent_of_the_mean_size": 67.3, "mean_absolute_difference_in_changes_between_members_as_percent_of_their_mean_size": 58.1}, "B2GP-PLYP-D3(BJ) against ωB97M-V": {"on_each_member's_sign": {"agree": 3, "disagree": 1}, "on_each_pair's_order": {"agree": 6, "disagree": 0}, "mean_difference": 0.188, "mean_absolute_difference_as_percent_of_the_mean_size": 56.0, "mean_absolute_difference_in_changes_between_members_as_percent_of_their_mean_size": 51.4}, "CCSD(T) against ωB97M-V": {"on_each_member's_sign": {"agree": 3, "disagree": 0}, "on_each_pair's_order": {"agree": 3, "disagree": 0}, "mean_difference": -0.0133, "mean_absolute_difference_as_percent_of_the_mean_size": 20.0, "mean_absolute_difference_in_changes_between_members_as_percent_of_their_mean_size": 22.9}}}]}